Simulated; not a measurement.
{"formula": "ZrCoBi", "space_group": "F-43m", "property": "Seebeck coefficient against doping and temperature", "of": {"carriers": "electrons"}, "method": {"name": "Boltzmann equation at a constant relaxation time, on HSE06's bands with spin–orbit coupling", "program": "The DFT code and BoltzTraP2 26.3.1", "known_error": "In our only tests with gaps over 1 eV in r²SCAN, on three oxides and TiCoSb, whose gaps reach 2.2 eV, it fell short of all 14 measured coefficients, typically by a third. Our tests had bands that were fitted to HSE06's levels at fewer k-points."}, "notes": ["In an intermetallic compound of a transition metal, HSE06 can make the gap far too wide.", "Each mass is that of one parabolic band with as many electrons and the same conductivity or Seebeck coefficient. Those are of the electrons alone, and count the undoped crystal's own among them.", "While one sign of carrier conducts, the coefficient depends on how the relaxation time changes with energy, and not on its length. The second set of values has scattering in proportion to the density of states, which in doped crystals missed measurements by more, nearly always falling short, and sometimes had the wrong sign.", "Doping only moves the Fermi level in the static crystal's bands, which is crude at 10²¹ per cm³. Phonon drag and polarons are left out, and whether the crystal can be so doped or so heated isn't calculated."], "caution": "Some of these results are doubtful; see the notes after them.", "structure": {"cell": {"a": 6.184}, "sites": [["Zr", "4a", 0, 0, 0], ["Co", "4c", 0.25, 0.25, 0.25], ["Bi", "4b", 0.5, 0.5, 0.5]], "relaxed_in": "r²SCAN", "starting_structure": "a calculated one from the Materials Project"}, "values": {"net_doping_per_cm3": [1e+18, 1e+19, 1e+20, 1e+21], "seebeck_coefficient_microvolt_per_K": {"300 K": [-639, -441, -245, -81], "600 K": [-720, -522, -324, -139], "900 K": [-727, -568, -371, -180]}, "seebeck_coefficient_with_scattering_by_density_of_states_microvolt_per_K": {"300 K": [-608, -410, -216, -62], "600 K": [-686, -488, -291, -112], "900 K": [-668, -533, -336, -149]}, "conductivity_over_relaxation_time_1e18_per_ohm_m_s": {"300 K": [0.023, 0.23, 2.3, 27], "600 K": [0.025, 0.25, 2.5, 27], "900 K": [0.028, 0.27, 2.7, 28]}, "undoped_seebeck_coefficient_microvolt_per_K": {"600 K": 114, "900 K": -4}, "undoped_seebeck_coefficient_with_scattering_by_density_of_states_microvolt_per_K": {"600 K": 570, "900 K": 194}, "undoped_conductivity_over_relaxation_time_1e18_per_ohm_m_s": {"600 K": 7.3e-05, "900 K": 0.0078}, "undoped_carriers_of_each_sign_per_cm3": {"600 K": 1300000000000000.0, "900 K": 1.5e+17}, "fermi_level_above_the_conduction_band_bottom_eV": {"300 K": [-0.13, -0.07, 0.0, 0.12], "600 K": [-0.31, -0.19, -0.06, 0.11], "900 K": [-0.5, -0.32, -0.14, 0.08]}, "conductivity_mass_in_electron_masses": {"300 K": [1.2, 1.2, 1.2, 1.1], "600 K": [1.1, 1.1, 1.1, 1.0], "900 K": [1.1, 1.1, 1.1, 1.0]}, "seebeck_mass_in_electron_masses": {"300 K": [3.1, 3.1, 3.0, 2.8], "600 K": [2.9, 2.9, 2.9, 2.7], "900 K": [2.8, 2.8, 2.8, 2.7]}, "highest_power_factor_over_relaxation_time_1e10_W_per_m_K2_s": {"300 K": 19, "600 K": 53, "900 K": 89}, "doping_at_that_power_factor_per_cm3": {"300 K": 5e+20, "600 K": 1e+21, "900 K": 1e+21}, "seebeck_coefficient_at_that_power_factor_microvolt_per_K": {"300 K": -127, "600 K": -139, "900 K": -180}, "gap_of_these_bands_eV": 1.24}, "ground_state": {"method": "r²SCAN", "program": "dft", "energy_above_hull_meV_per_atom": 0, "magnetic_order": "none"}, "notes_on_the_results": {"notes": ["HSE06's levels were calculated at every k-point. A rough fit to them, from r²SCAN's bands, served only to choose the first of those k-points.", "The bands have a gap of 1.24 eV, against a gap of 1.10 eV in r²SCAN with spin–orbit coupling.", "Within 0.3 eV of their bottom, the conduction bands have minima at X (3 valleys). Valleys with a barrier of under 15 meV between them count as one. Where two bands cross, the interpolation can make the crossing look like a valley.", "The sums count the calculated bands' states within 1.2 eV of the band edges, with BoltzTraP2's limit on the Fermi function's argument (fd._FD_XMAX) set to 60. For the second set, our script finds the mean squared velocity at each energy in bins of 0.005 meV, on up to eight randomly shifted k-meshes.", "BoltzTraP2 interpolated the bands from 160 k-points that symmetry leaves distinct, and misses further points near the edges by about 2 meV. As a check, the sums were repeated with those further points in the interpolation, with other random shifts. That changes the given tables of Seebeck coefficients and conductivities by 4% or less, with a coefficient's size taken as at least 86 μV/K and at most 500.", "The undoped crystal's own electrons and holes change the coefficient by 10 μV/K or more up to 10¹⁸ per cm³ at 900 K, and the second set's often at heavier doping and lower temperature too. Those values hang on the gap, and on giving electrons and holes the same relaxation time.", "The undoped values hang on the gap, and the coefficient above all on the assumption that electrons and holes have the same relaxation time. At 900 K the two sets disagree even in its sign, so the bands alone don't settle it. At 600 K they hold only for a perfect crystal, since a real one's defects can outnumber so few carriers. At 300 K so few carriers cross the gap that they aren't given.", "The highest power factor is sought among the dopings of 10¹⁷ to 10²¹ per cm³ that give the coefficient the carriers' own sign, and leave the Fermi level within 0.5 eV of the gap. At 600 and 900 K it is still rising at one of those limits.", "The remaining notes are on the crystal's structure and ground state.", "Spin–orbit coupling narrows the gap in r²SCAN little, if at all. In our tests on such compounds of Pb, Bi or Po, that gap was typically 20 to 30% narrower than HSE06's, which may itself be too wide."]}, "run_times": {"this_property": ["r²SCAN+SOC single point with band energies, 7 runs (3 atoms, 6×6×6 k-mesh): from 7 s (bands at 6 k-points) to 26 s (bands at 149 k-points) on 4 vCPUs (AMD EPYC), summing to 87 s.", "Gaussian-process model of a hybrid's correction to the bands, 3 runs: 2 s each on 4 vCPUs, summing to 6 s.", "HSE06+SOC single point with band energies, 3 runs (3 atoms, 5×5×5 k-mesh, light settings): from 55 s (bands at 28 k-points) to 10 min (bands at 211 k-points) on 16 vCPUs, summing to 13 min.", "BoltzTraP2, band interpolation and Boltzmann transport, 2 runs (3 atoms, 10 bands): 23 s (160 irreducible k-points) and 26 s (200 irreducible k-points) on 4 vCPUs (AMD EPYC).", "BoltzTraP2, band interpolation and search for valleys (3 atoms, 10 bands, 160 irreducible k-points): 9 s on 4 vCPUs (AMD EPYC).", "Together these used 3.5 vCPU-hours."]}}